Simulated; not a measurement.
{"material": "amorphous Ta₄₆Ti₄₄Ni₁₀", "nominal_atomic_percent": {"Ni": 10.0, "Ta": 46.0, "Ti": 44.0}, "how_its_cells_were_made": "The learned potential PET-MAD-S 1.6 cooled 6 melts of about 100 atoms (starting temperature 2000 to 2300 K) at 16 to 53 K/ps, with its pressure corrected to DFT's, to 45% of their starting temperature, and then to 300 K in a few ps. VASP, in r²SCAN at one k-point, without spin, then relaxed each glass's atoms and volume at 0 K. So fast a quench leaves more disorder than a real glass has, and the composition may really crystallise or unmix.", "cell": "Number 2 of 6. One cell's values scatter about the glass's.", "atoms_in_the_cell": {"Ni": 10, "Ta": 46, "Ti": 44}, "structure": {"method": "A learned potential's quench, relaxed in r²SCAN by VASP.", "cubic_cell_side_angstrom": 11.961, "positions_angstrom": {"Ni": [[3.79, 7.78, 5.61], [9.43, 3.87, 6.47], [8.49, 8.31, 4.79], [0.26, 7.52, 3.35], [5.3, 8.04, 9.09], [10.69, 11.24, 7.08], [7.86, 3.4, 4.66], [10.35, 3.05, 1.49], [6.14, 10.0, 11.92], [2.67, 1.37, 10.33]], "Ta": [[5.75, 5.27, 2.28], [7.31, 1.96, 11.17], [1.33, 2.13, 4.52], [2.69, 7.93, 8.4], [9.24, 6.4, 10.45], [4.9, 0.25, 10.95], [1.81, 2.47, 8.04], [6.87, 1.0, 8.67], [2.05, 6.91, 11.12], [0.69, 7.09, 6.31], [3.87, 2.51, 5.75], [10.99, 11.23, 11.6], [0.21, 4.25, 6.44], [5.62, 10.42, 8.81], [8.32, 10.81, 7.9], [0.81, 3.44, 1.85], [6.56, 7.65, 11.19], [11.31, 0.07, 4.59], [6.66, 10.85, 3.88], [2.28, 8.87, 1.5], [10.6, 3.2, 4.21], [11.33, 3.4, 9.13], [10.38, 6.22, 5.06], [4.3, 10.92, 1.51], [0.64, 9.71, 7.53], [1.9, 11.45, 3.11], [0.43, 0.17, 9.21], [1.04, 9.46, 10.52], [11.86, 9.94, 2.12], [6.42, 3.18, 6.87], [8.21, 6.43, 1.09], [7.92, 8.22, 8.87], [5.18, 6.66, 7.15], [0.06, 1.96, 11.42], [10.19, 5.69, 7.92], [4.01, 4.31, 8.02], [3.33, 6.68, 3.47], [5.13, 2.7, 0.88], [7.8, 3.29, 1.79], [11.81, 5.09, 11.4], [8.72, 1.16, 3.51], [4.16, 0.96, 8.03], [11.68, 0.86, 2.06], [6.8, 0.31, 1.51], [6.66, 4.76, 11.54], [3.85, 9.2, 11.01]], "Ti": [[11.82, 7.42, 9.24], [9.41, 3.75, 11.31], [6.78, 5.5, 8.97], [0.92, 5.04, 4.02], [8.19, 5.52, 3.74], [7.81, 6.11, 6.4], [6.97, 8.95, 2.0], [4.34, 5.9, 10.24], [8.41, 3.37, 8.75], [10.33, 9.79, 9.49], [5.14, 2.99, 9.88], [7.89, 11.1, 10.75], [9.83, 8.34, 6.98], [1.8, 0.06, 6.33], [2.84, 1.57, 1.42], [2.29, 3.62, 10.81], [9.29, 10.74, 2.38], [4.62, 7.66, 1.18], [10.59, 5.37, 2.16], [9.69, 0.94, 9.5], [9.73, 8.01, 2.83], [9.31, 1.03, 0.58], [11.39, 7.7, 0.23], [3.85, 10.06, 6.56], [2.82, 5.21, 5.95], [6.59, 9.08, 6.46], [6.14, 0.16, 6.14], [1.22, 6.22, 1.65], [1.54, 5.35, 8.74], [1.9, 11.53, 0.01], [8.94, 10.74, 5.25], [11.21, 9.27, 4.9], [1.82, 9.09, 4.67], [5.47, 4.83, 4.96], [11.31, 1.65, 6.88], [5.99, 2.2, 3.77], [3.45, 5.0, 0.84], [8.68, 1.45, 6.41], [6.15, 7.41, 4.31], [9.05, 8.95, 0.04], [4.33, 9.41, 3.71], [4.05, 0.35, 4.14], [2.83, 10.86, 9.01], [3.46, 3.7, 3.25]]}}, "density": {"method": "The volume that VASP's r²SCAN gave after the learned potential's quench.", "known_error": "Against 31 measured amorphous metals it was 3% high on average, and its root-mean-square error in a change was 9%.", "g_per_cm3": 10.7}, "resistivity": {"method": "Calculated by the Kubo–Greenwood formula, in r²SCAN without spin, by our plane-wave PAW DFT code, at 500 eV on a shifted 3×3×3 mesh. The formula's delta function is broadened to a half-width of 0.1 eV at 1/e of its height. The conductivity is averaged over the axes. The structure is VASP's relaxed one, with no thermal motion, so the temperature enters only by the Fermi function. Spin–orbit coupling, localisation beyond the cell, and a real sample's impurities, voids and surfaces are left out.", "known_error": "It narrowly missed our bar on 93 measured amorphous metals with under 40% of Mn, Fe and Co. It was about 10% low on average, and the root-mean-square error of the logarithm was 26% (32% among films), against 53% for one constant. By a split made afterwards, the 71 that are based on transition metals give 21% against 28%, with 83% of clearly different pairs in the right order, where our bar is 85%. All ten that measure over 300 µΩ cm came out at 0.4 to 0.7 of that. Only one of the 93 held nitrogen, and none was a boride or phosphide of an early transition metal.", "at_300_k_microohm_cm": 151.0, "at_other_broadenings_microohm_cm": {"0.05 eV": 155.0, "0.2 eV": 152.0, "0.4 eV": 149.0}, "notes_on_the_results": {"cautions": ["Among the checked alloys that were calculated at 100 to 200 µΩ cm, one constant did as well as this method (22%), so a small difference from another such alloy may not be real."]}}, "density_of_states": {"method": "Our sums over the same levels, in r²SCAN without spin, by our plane-wave PAW DFT code, each broadened by exp(−x²/s²) with s = 0.15 eV, and counting both spins.", "known_error": "It wasn't checked against measurements. A measured Sommerfeld coefficient is larger than the bare one, by the electrons' coupling to vibrations and spins.", "at_the_fermi_level_per_ev_and_atom": 1.0}, "run_times": ["r²SCAN ground state and Kubo–Greenwood sums in our DFT code (100 atoms): 384 s on 16 vCPUs (AMD EPYC)."]}